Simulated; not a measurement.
{"formula": "CmTc2O8", "space_group": "Fm-3m", "property": "relaxed structure and formation energy", "method": {"name": "r²SCAN", "program": "dft", "known_error": "On compounds of Pa to Cm in our tests, with or without rVV10, it missed over 50 measured formation enthalpies by 0.07 to 0.08 eV per atom and 147 volumes by 2.2% on average."}, "notes": ["DFT took every step of the relaxation. No distortion of lower symmetry was looked for, except any that an order of spins or orbitals brings, so the crystal may be unstable against one.", "The values with spin–orbit coupling rest on a further run, with no atom moved and the spins started along c. All the others leave it out. With Pa to Cm we haven't tested the coupling's effect on the formation energy against measurement, and it can differ much between functionals and between programs.", "The hull is built from a list of measured and predicted phases of these elements, in the same method. Most of those were relaxed by a learned potential and then loosely by DFT, which in a few left the potential's cell as it was.", "In our tests the cohesive energies of 22 transition metals missed by 0.4 eV per atom on average, and a compound carries its elements' errors in proportion.", "In our tests the cohesive energies of Th to Cm missed by up to 1 eV per atom.", "The density takes Tc's mass number as 98.", "The density takes Cm's mass number as 247.", "The states at the Fermi level are averaged over about 0.1 eV.", "Nearly all the compounds of Cm from which the hull is built are copies of like elements' compounds, so a missing competing phase is likelier than usual.", "Without a U, r²SCAN can turn an insulating oxide or halide with moments into a metal.", "r²SCAN can choose the wrong magnetic order in a metal."], "values": {"formation_energy_eV_per_atom": -1.982, "energy_above_hull_meV_per_atom": 0, "cohesive_energy_eV_per_atom": 5.53, "band_gap_eV": 0.0, "states_at_fermi_level_per_eV_per_atom": 0.4, "unenhanced_sommerfeld_coefficient_mJ_per_K2_per_mol_of_atoms": 0.95, "density_g_per_cm3": 4.3, "volume_Å3_per_atom": 20.04, "magnetic_order": "ferromagnetic", "kind_of_order_is_decided_in_this_method": true, "net_moment_μB_per_formula_unit": 6.35, "formation_energy_with_spin_orbit_eV_per_atom": -1.973, "band_gap_with_spin_orbit_eV": 0.0, "states_at_fermi_level_with_spin_orbit_per_eV_per_atom": 0.41, "dimensions_of_bonding": 3, "is_polar": false, "nearest_neighbours_Å": {"Tc–O": 1.73, "Cm–O": 2.42}, "neighbours": {"Cm": "8 O at 2.42 Å [CmO₈ cube]", "Tc": "4 O at 1.73 Å [TcO₄ tetrahedron]", "O": "1 Tc at 1.73 Å and 1 Cm at 2.42 Å"}, "lowest_mixture_of_other_formulas": [{"formula": "Tc2O7", "space_group": "Pbca", "share_of_atoms": 0.654, "formation_energy_eV_per_atom": -1.381, "structure_is_from": "the Materials Project"}, {"formula": "Cm5Tc2O12", "space_group": "C2/m", "share_of_atoms": 0.345, "formation_energy_eV_per_atom": -2.956, "structure_is_by_analogy": true}], "energy_above_that_mixture_meV_per_atom": -57}, "structure": {"cell": {"a": 9.589}, "sites": [["Cm", "4a", 0, 0, 0], ["Tc", "8c", 0.25, 0.25, 0.25], ["O", "32f", 0.1458, 0.1458, 0.1458]], "relaxed_in": "r²SCAN", "before_relaxation": {"source": "a guess, made by putting other elements into another crystal's structure, with its cell estimated from like compounds, by learned potentials and a fit to DFT's volumes", "space_group": "Fm-3m", "cell": {"a": 9.665}, "sites": [["Cm", "4a", 0, 0, 0], ["Tc", "8c", 0.25, 0.25, 0.25], ["O", "32f", 0.1464, 0.1464, 0.1464]]}}, "notes_on_the_results": {"notes": ["Through its 8 O, Cm shares corners with 8 Tc. Through its 4 O, Tc shares corners with 4 Cm.", "The formation energy is relative to antiferromagnetic distorted double hcp Cm, hcp Tc and O₂ molecules.", "Another structure of this formula, one built by analogy with a form of SmTc₂O₈, in space group P-3m1, lies 23 meV per atom above the crystal.", "The relaxed crystal is itself among the listed phases, one built by analogy with a form of NdTc₂O₈.", "Technetium and curium have no stable isotopes, so this crystal is radioactive.", "Its Fermi level lies about 0.5 eV above a gap of about 1.9 eV, with 1 electron between them for every 11 atoms."]}, "run_times": {"relaxation_and_ground_state": ["r²SCAN single point, 10 runs (spin-polarised): from 15 s (11 atoms, 5×5×5 k-mesh, light settings) to 52 s (22 atoms, 64 k-points, light settings) on 4 vCPUs (Intel Xeon), summing to 6.4 min.", "r²SCAN single point, 2 runs (64 k-points, spin-polarised, light settings): 21 s (22 atoms) and 27 s (44 atoms) on 16 vCPUs.", "r²SCAN relaxation, 3 runs (11 atoms, spin-polarised): from 15 s (6×6×6 k-mesh, 5 steps) to 43 s (432 k-points, 2 steps) on 16 vCPUs, summing to 99 s.", "r²SCAN single point with band energies (11 atoms, 432 k-points, bands at 45 k-points, spin-polarised): 15 s on 16 vCPUs (Intel Xeon).", "r²SCAN single point with density of states (11 atoms, 5×5×5 k-mesh, 10×10×10 k-mesh for the density of states, spin-polarised): 14 s on 16 vCPUs (Intel Xeon).", "r²SCAN+SOC single point with density of states (11 atoms, 5×5×5 k-mesh, 10×10×10 k-mesh for the density of states): 68 s on 16 vCPUs (AMD EPYC).", "Together these used 91 vCPU-minutes."]}}